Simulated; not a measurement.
{"material": "amorphous Si₂₃Ga₈Te₆₉", "family": "selector and phase-change alloys", "design": {"base": "Te", "second": "Si", "second_percent": 23, "third": "Ga", "third_percent": 8, "fourth": null, "fourth_percent": 0}, "nominal_atomic_percent": {"Ga": 8.0, "Si": 23.0, "Te": 69.0}, "method": "One cell of this glass, which learned potentials quenched from the melt and DFT then relaxed. One cell's values scatter about the glass's. The melts were cooled under a load, which was chosen to bring six trial glasses near their measured densities. So fast a quench leaves more disorder than a real glass has, and the composition may really crystallise or unmix. VASP then calculated the cells in r²SCAN+rVV10 at one k-point, without spin. A cell counts as relaxed if no force is over 0.15 eV/Å. A learned potential proposes how the ions follow a strain or a field, and directions in which it slides are pinned. That can leave one cell's modulus a fifth too high. The moduli are Voigt's averages, an upper bound. Neighbours are counted within 0.4 Å of the sum of their covalent radii but not across four-membered rings, and their means are over the atoms. The mean bond length averages each kind of bond's median. The formation energy is from the elements' crystals and molecules, whose runs had their own cutoff and k-meshes, with no correction. The electrons' responses are plain r²SCAN's. The spectrum is of independent electrons on a finer mesh, with the empty bands raised by HSE06's shift. Tauc's line is fitted where α is 100,000 to 400,000 per cm. The index is at 1550 nm, from that spectrum alone. The index leaves out the defects' absorption, below the Tauc gap or under 0.25 eV in r²SCAN. A nearly gapless cell's index can be a fifth from the others'.", "check_against_measurements": {"summary": "Against measurements on chalcogenide films and glasses, this method's mean error, and its root-mean-square error in a change, were: density 3% low and 4% (32 cases, and 1 with no value); Young's modulus 14% low and 20% (32 cases); index 7% high and 11% (18 cases); dielectric constant κ 4% high and 24% (8 cases, and 2 with no value); Tauc gap 22% low and 29% (27 cases). Over amorphous materials of all sorts, they were 1% high and 2% for 50 bond lengths, and 1% high and 13% for 53 coordination numbers. Between like materials the Tauc gap did no better than predicting no change. There were too few cases to judge dielectric constant κ. No formation energy or thermal conductivity was compared.", "properties": {"density": {"bar": "met", "least_change_taken_as_resolved": "10%"}, "Young's modulus": {"bar": "missed, with an error in a change of 20%, against a bar of 13% and 44% for predicting no change", "least_change_taken_as_resolved": "22%"}, "refractive index": {"bar": "missed, with an error in a change of 11%, against a bar of 3.5% and 22% for predicting no change", "least_change_taken_as_resolved": "13%"}, "mean bond length": {"bar": "missed, with an error in a change of 2.7% among films, against a bar of 2% and 22% for predicting no change", "least_change_taken_as_resolved": "4%"}, "mean coordination number": {"bar": "missed, with an error in a change of 13% (15% among films), against a bar of 10% and 69% for predicting no change", "least_change_taken_as_resolved": "17%"}}, "failed": {"Tauc gap, between like materials": "an error in a change of 29%, against a bar of 9% and 24% for predicting no change"}}, "atoms_in_the_cell": {"Ga": 8, "Si": 23, "Te": 69}, "density_g_per_cm3": 4.75, "youngs_modulus_gpa": 20.873, "mean_coordination": 2.78, "mean_bond_length_angstrom": 2.599, "formation_energy_ev_per_atom": -0.036, "static_dielectric_constant": 15.283, "refractive_index": 3.28, "tauc_gap_ev": 1.087, "bulk_modulus_gpa": 14.671, "shear_modulus_gpa": 8.264, "electronic_dielectric_constant": 10.241, "hse06_gap_between_levels_at_gamma_ev": 0.661, "failures": [], "structure_from_the_learned_potential": {"cubic_cell_side_angstrom": 15.132, "positions_angstrom": {"Ga": [[9.274, 9.35, 6.234], [6.833, 11.009, 3.987], [6.475, 2.352, 4.86], [4.94, 13.794, 3.825], [14.946, 11.737, 2.42], [8.53, 5.614, 6.226], [1.478, 14.598, 5.056], [12.675, 1.236, 4.335]], "Si": [[4.953, 10.334, 13.021], [12.372, 7.033, 6.229], [4.494, 3.78, 14.761], [9.453, 5.519, 12.661], [5.04, 13.143, 10.86], [6.013, 7.126, 14.33], [2.387, 0.816, 12.006], [12.101, 13.003, 1.856], [5.543, 8.777, 11.375], [12.637, 13.778, 10.026], [0.132, 6.437, 1.305], [3.728, 5.825, 6.83], [6.28, 1.498, 13.2], [11.985, 7.733, 14.206], [2.851, 12.248, 10.91], [2.105, 4.328, 14.902], [0.805, 2.884, 13.588], [8.225, 7.344, 13.475], [3.997, 12.719, 7.403], [10.211, 1.981, 12.988], [0.054, 5.216, 7.42], [0.509, 7.408, 8.088], [10.382, 3.217, 3.929]], "Te": [[14.639, 13.354, 8.482], [10.635, 6.056, 7.834], [2.427, 7.969, 6.516], [4.273, 11.532, 5.132], [13.488, 3.349, 13.864], [6.897, 14.917, 5.163], [5.732, 3.851, 12.491], [15.092, 1.583, 5.161], [8.706, 11.757, 5.558], [13.903, 9.77, 11.131], [0.392, 12.156, 5.058], [5.474, 9.39, 0.173], [9.721, 8.467, 0.052], [7.035, 7.86, 6.051], [2.485, 10.758, 12.893], [10.21, 13.32, 0.195], [1.638, 3.041, 11.194], [2.421, 11.15, 8.688], [6.204, 12.757, 8.666], [9.404, 5.608, 3.687], [14.182, 1.514, 8.294], [6.267, 12.531, 1.848], [5.517, 6.068, 8.666], [13.7, 4.21, 9.146], [0.73, 7.485, 10.556], [10.32, 9.246, 8.599], [1.739, 10.199, 1.616], [13.751, 8.889, 7.299], [10.935, 2.248, 6.121], [8.536, 4.453, 10.58], [6.363, 12.404, 12.856], [4.098, 2.942, 3.963], [13.321, 0.902, 10.956], [11.242, 14.179, 3.974], [14.325, 13.968, 1.21], [10.645, 13.823, 8.393], [8.384, 0.209, 12.76], [13.968, 5.366, 5.167], [12.709, 6.43, 1.137], [8.557, 14.237, 2.414], [12.592, 10.594, 2.341], [11.659, 6.555, 11.998], [1.061, 4.181, 2.076], [4.579, 8.739, 9.06], [10.971, 8.168, 4.453], [2.192, 3.898, 7.409], [0.785, 8.103, 3.136], [9.546, 3.841, 14.536], [2.878, 14.961, 2.881], [12.404, 12.307, 11.98], [8.036, 8.608, 11.301], [5.699, 5.491, 1.066], [5.406, 1.494, 0.409], [9.467, 11.681, 9.684], [12.215, 2.864, 2.335], [4.41, 6.792, 12.415], [7.28, 3.502, 7.072], [1.022, 13.956, 11.221], [1.776, 0.709, 14.432], [3.05, 15.0, 7.156], [10.785, 2.673, 10.616], [1.435, 6.734, 14.307], [8.121, 2.96, 2.837], [12.137, 0.808, 14.171], [13.81, 9.485, 13.881], [4.833, 0.577, 11.122], [12.984, 12.768, 6.258], [6.981, 8.52, 3.315], [4.62, 5.623, 4.48]]}}, "structure_relaxed_by_dft": {"cubic_cell_side_angstrom": 15.181, "positions_angstrom": {"Ga": [[9.256, 9.314, 6.398], [7.013, 11.002, 4.053], [6.395, 2.397, 4.864], [4.999, 13.803, 3.858], [15.089, 11.739, 2.362], [8.542, 5.62, 6.217], [1.527, 14.635, 5.036], [12.781, 1.268, 4.512]], "Si": [[4.925, 10.384, 13.005], [12.353, 6.982, 6.307], [4.436, 3.86, 14.772], [9.457, 5.544, 12.738], [5.057, 13.2, 10.82], [6.001, 7.188, 14.394], [2.413, 0.844, 11.908], [12.242, 13.059, 2.029], [5.51, 8.773, 11.422], [12.7, 13.86, 10.027], [0.013, 6.43, 1.309], [3.764, 5.876, 6.842], [6.296, 1.594, 13.236], [11.963, 7.758, 14.265], [2.84, 12.321, 10.832], [2.057, 4.338, 14.956], [0.801, 2.893, 13.612], [8.208, 7.367, 13.524], [4.013, 12.694, 7.382], [10.268, 1.982, 13.029], [0.102, 5.263, 7.425], [0.535, 7.436, 8.133], [10.338, 3.119, 3.976]], "Te": [[14.694, 13.538, 8.396], [10.617, 5.978, 7.874], [2.436, 8.016, 6.532], [4.372, 11.506, 5.124], [13.535, 3.349, 13.949], [6.89, 15.013, 5.183], [5.762, 3.95, 12.519], [0.055, 1.603, 5.154], [8.864, 11.751, 5.617], [13.972, 9.826, 11.192], [0.486, 12.143, 5.041], [5.477, 9.495, 0.136], [9.692, 8.519, 0.041], [7.001, 7.857, 6.07], [2.462, 10.923, 12.886], [10.349, 13.491, 0.404], [1.656, 3.099, 11.202], [2.365, 11.171, 8.63], [6.212, 12.694, 8.647], [9.479, 5.605, 3.693], [14.16, 1.661, 8.286], [6.611, 12.63, 1.963], [5.591, 6.157, 8.656], [13.836, 4.333, 9.223], [0.742, 7.502, 10.595], [10.388, 9.334, 8.727], [1.79, 10.153, 1.567], [13.742, 8.842, 7.393], [11.008, 2.292, 6.209], [8.541, 4.446, 10.671], [6.398, 12.415, 12.792], [4.036, 2.981, 3.931], [13.348, 0.979, 10.932], [11.515, 14.106, 4.339], [14.427, 14.065, 1.34], [10.689, 13.823, 8.437], [8.388, 0.251, 12.854], [14.006, 5.393, 5.19], [12.644, 6.376, 1.104], [8.6, 14.544, 2.483], [12.716, 10.638, 2.45], [11.644, 6.616, 12.037], [0.99, 4.193, 2.077], [4.518, 8.76, 9.124], [10.931, 8.142, 4.542], [2.243, 3.944, 7.404], [0.708, 8.129, 3.094], [9.626, 3.85, 14.595], [2.931, 14.911, 2.839], [12.593, 12.434, 12.017], [8.003, 8.592, 11.32], [5.615, 5.556, 1.078], [5.319, 1.565, 0.353], [9.461, 11.74, 9.749], [12.063, 2.503, 2.313], [4.318, 6.862, 12.54], [7.271, 3.512, 7.054], [0.981, 14.043, 11.073], [1.684, 0.608, 14.3], [3.125, 15.003, 7.121], [10.816, 2.694, 10.645], [1.326, 6.72, 14.36], [8.071, 2.987, 2.872], [12.256, 0.792, 14.117], [13.827, 9.476, 13.929], [4.883, 0.589, 11.115], [13.064, 12.459, 6.177], [7.082, 8.541, 3.312], [4.652, 5.638, 4.483]]}}, "run_times": ["melt and quench on a learned NEP in LAMMPS, and an anneal on PET-MAD-S 1.6, 6 runs (100 atoms): 1,196 to 1,543 s each on 4 vCPUs (AMD EPYC).", "r²SCAN+rVV10 relaxation in VASP, 6 runs (100 atoms): 792 to 2,487 s each on 16 vCPUs (AMD EPYC, Intel Xeon).", "r²SCAN response to a field in VASP, 3 runs (100 atoms): 2,881 to 4,164 s each on 16 vCPUs (AMD EPYC).", "r²SCAN+rVV10 force constants in VASP, 3 runs (100 atoms): 898 to 2,870 s each on 16 vCPUs (AMD EPYC, Intel Xeon).", "r²SCAN+rVV10 elastic constants in VASP, 6 runs (100 atoms): 800 to 1,750 s each on 16 vCPUs (AMD EPYC, Intel Xeon).", "HSE06 levels in VASP, 4 runs (100 atoms): 238 to 302 s each on 16 vCPUs (AMD EPYC).", "r²SCAN optical spectrum in VASP, 4 runs (100 atoms): 557 to 1,440 s each on 16 vCPUs (AMD EPYC).", "r²SCAN response to a field in VASP, with no result: 167 s on 16 vCPUs (AMD EPYC)."]}